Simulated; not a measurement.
{"formula": "MgCd2S3", "space_group": "Cmc2_1", "property": "dielectric response", "method": {"name": "r²SCAN perturbation theory, at 0 K", "program": "dft", "known_error": "In our tests against measurements, in r²SCAN, electronic permittivities of main-group and closed-shell compounds were typically 4% too high (65 crystals), and static ones under 20 were 4% off (85, mostly measured at room temperature)."}, "notes": ["The indices and the reflectance, at normal incidence, hold well below the gap and above the vibrations, and the polarisability is by Clausius and Mossotti's relation. A single permittivity is a mean over directions, and the single index and the reflectance follow from the mean electronic permittivity. The principal indices are listed lowest first, and the birefringence is their spread.", "Tensors have x along a and y in the plane of a and b, and a Born tensor is that of the atom at its site's listed position, with a row for each direction of the field. An element's sites are numbered in the structure's order.", "The listed frequencies are harmonic, at Γ and transverse, with each degenerate set given once. Stability away from Γ wasn't calculated.", "The static permittivity is for a cell that keeps its shape, so it leaves out any part from a piezoelectric strain.", "The remaining notes are on the crystal's structure and ground state.", "The gap in r²SCAN is typically 20 to 30% too narrow, by our tests."], "structure": {"cell": {"a": 12.341, "b": 7.125, "c": 6.669}, "sites": [["Mg", "4a", 0, 0.1645, 0], ["Cd", "8b", 0.1652, 0.3313, 0.4989], ["S", "4a", 0, 0.1559, 0.3675], ["S", "8b", 0.1617, 0.3289, 0.8817]], "relaxed_in": "r²SCAN", "starting_structure": "a calculated one from the Alexandria database"}, "values": {"static_permittivity": 7.92, "electronic_permittivity": 4.74, "ionic_permittivity": 3.18, "refractive_index": 2.18, "principal_refractive_indices": [2.172, 2.174, 2.189], "birefringence": 0.017, "reflectance_below_the_gap": 0.137, "electronic_polarisability_Å3_per_formula_unit": 19.4, "static_permittivity_tensor": [[7.73, 0, 0], [0, 7.73, 0], [0, 0, 8.31]], "electronic_permittivity_tensor": [[4.72, 0, 0], [0, 4.73, 0], [0, 0, 4.79]], "born_charges_e": [{"site": "Mg", "mean": 1.93, "tensor": [[1.92, 0, 0], [0, 1.94, 0.12], [0, -0.14, 1.93]]}, {"site": "Cd", "mean": 2.13, "tensor": [[2.1, 0.14, 0.1], [-0.13, 2.09, 0.05], [-0.11, -0.07, 2.19]]}, {"site": "S1", "mean": -2.06, "tensor": [[-2.08, 0, 0], [0, -2.04, -0.05], [0, -0.01, -2.05]]}, {"site": "S2", "mean": -2.06, "tensor": [[-2.02, -0.02, -0.03], [0.05, -2.04, -0.02], [-0.01, -0.01, -2.13]]}], "infrared_active_frequencies_cm-1": [50, 68, 79, 87, 93, 95, 119, 162, 173, 189, 216, 242, 254, 254, 265, 271, 273, 275, 280, 294, 332, 336, 341, 341, 341], "permittivity_that_each_adds": [0.0, 0.0, 0.02, 0.03, 0.04, 0.02, 0.13, 0.12, 0.22, 0.07, 0.1, 0.64, 0.31, 0.47, 0.07, 0.0, 0.03, 0.17, 0.0, 0.0, 0.11, 0.06, 0.16, 0.24, 0.16], "other_optical_frequencies_cm-1": [49, 68, 87, 179, 251, 265, 273, 339], "highest_polar_longitudinal_frequency_cm-1": 378}, "ground_state": {"method": "r²SCAN", "program": "dft", "energy_above_hull_meV_per_atom": 8, "magnetic_order": "none"}, "notes_on_the_results": {"notes": ["Of the 3.18 that the ions add to the mean permittivity, 0.64 comes from the vibration at 242 cm⁻¹ (kinetic energy 81% S and 14% Cd), 0.47 from that at 254 cm⁻¹ (82% S and 12% Cd) and 0.31 from that at 254 cm⁻¹ (88% S). The lowest vibration that adds 0.1 or more is at 119 cm⁻¹ (40% S, 38% Mg and 22% Cd), and adds 0.13. The polar vibrations' mean frequency, weighted by what each adds and taken over inverse squares, is 226 cm⁻¹. That leaves out those under 95 cm⁻¹, which together add only 0.08.", "The lowest optical vibration's kinetic energy is 79% Cd and 18% S, and the highest one's 54% Mg and 46% S."]}, "run_times": {"this_property": ["r²SCAN DFPT Γ-point phonons, permittivity and Born charges with their ground state (12 atoms, 72 k-points, further k-points of its own for the field's response): 56 s on 16 vCPUs (AMD EPYC)."]}}